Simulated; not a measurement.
{"formula": "HfZr2NbN", "space_group": "P4/mmm", "property": "optical response and colour of a metal", "method": {"name": "r²SCAN", "program": "dft", "known_error": "In our tests on 21 metals, its reflectance near 633 nm missed the measured one by 4 percentage points in the median, but by 19 to 28 in copper, TiN and AuAl₂, and in an earlier test by 38 in VN."}, "notes": ["The spectrum is that of independent particles, without local fields or spin–orbit coupling. The free electrons' damping isn't calculated, but taken as 0.1 eV. The transitions between bands are smeared by 0.1 eV, and their lifetimes, which would smooth peaks and dips, are left out.", "A reflectance is a flat surface's at normal incidence, and the colour is that of its mirror reflection in daylight. They and ε are means over polarisations. The film is free-standing and has that mean ε, and the sunlight is AM1.5G. The sphere is far smaller than the wavelength, and a value for a range is a mean over photon energy. The dip is the lowest clear local minimum from 390 to 750 nm, and its place is only rough.", "The lowest plasmon is taken as the first energy at which ε₁ rises through zero with an ε₂ under 2, or under 5 if that zero is sharp. The strongest peak of energy loss can lie far higher. Over 8 eV ε₁ often grazes zero, so the plasmon can be many eV wide, and another zero could have counted. Its energy hasn't been tested against measurement."], "structure": {"cell": {"a": 4.525, "c": 4.395}, "sites": [["Hf", "1a", 0, 0, 0], ["Zr", "2e", 0, 0.5, 0.5], ["Nb", "1c", 0.5, 0.5, 0], ["N", "1b", 0, 0, 0.5]], "relaxed_in": "r²SCAN", "starting_structure": "a calculated one from the Alexandria database"}, "values": {"unscreened_plasma_energy_of_free_electrons_eV": 4.65, "least_unscreened_plasma_energy_over_polarisations_eV": 4.59, "polarisation_of_plasmon_and_onset": "none, as they are those of the mean ε", "lowest_plasmon_eV": 12.92, "interband_onset_eV": null, "reflectance_percent": {"450 nm": 50, "550 nm": 54, "633 nm": 57, "650 nm": 57}, "permittivity_at_633_nm": {"ε1": -2.7, "ε2": 21}, "dip_in_reflectance": {"wavelength_nm": 480, "reflectance_percent": 49}, "interband_ε2": {"0.5 eV": 24, "0.75 eV": 36, "1 eV": 36, "1.25 eV": 40, "1.5 eV": 32, "2 eV": 21, "3 eV": 17, "5 eV": 8.9}, "plasmonic_quality_−ε1/ε2_at_633_nm": 0.13, "colour_CIELAB": {"L*": 79, "a*": 2, "b*": 4, "C*": 4}, "sunlight_absorbed_by_an_opaque_piece_percent": 41, "daylight_through_a_10_nm_film_percent": 24, "width_of_hyperbolic_range_eV": 0.0, "absorption_of_a_small_sphere_in_water_um2_per_um3": {"400 to 700 nm": 15, "700 to 1350 nm": 4.3}, "mean_interband_ε2_from_800_to_2500_nm": 36}, "ground_state": {"method": "r²SCAN", "program": "dft", "energy_above_hull_meV_per_atom": 76, "magnetic_order": "none"}, "notes_on_the_results": {"notes": ["The free electrons' plasma energy is 4.65 eV (4.6 across c and 4.8 along c). The mean ε₁ first rises through zero at 0.73 eV, but with an ε₂ of 41 that is too damped to count as a plasmon. The lowest zero that is sharp, or has little loss, is the plasmon at 12.92 eV.", "Up to 8 eV, the mean ε₂ of the transitions between bands has a local peak of 40 at 1.2 eV. It is already over 1 at 0.3 eV, the lowest energy that is looked at, so no onset is given. A clear window, in which it stays under 1 just above the plasmon, is looked for only where the plasmon lies under 5 eV.", "The absorption of a small sphere of it in water has no strong, clear peak between 0.5 and 5 eV, but rises to 55 μm² per μm³ by 5 eV. The sphere's plasmon needs ε₁ near −3.5 and a small ε₂.", "From 2.30 eV to 2.84 eV, ε₁ is negative for one polarisation and positive for another, and that is the widest of several such stretches. But to count as hyperbolic it has to be larger in size than ε₂ in both, and no such range is 0.05 eV wide. Within that stretch it comes nearest at 2.48 eV, where ε is −2.5 + 15i across c and 2.5 + 15i along c."]}, "run_times": {"this_property": ["r²SCAN single point with independent-particle optics (5 atoms, 640 k-points, 320-point k-mesh for the optics, 82 bands, k·p interpolation between the k-points): 39 s on 4 vCPUs (Intel Xeon)."]}}